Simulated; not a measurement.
{"formula": "C11H12Au2Cl8N2", "space_group": "Ima2", "property": "orbital make-up of the electronic states", "method": {"name": "r²SCAN+rVV10, with Löwdin's projections of the states", "program": "our DFT code", "known_error": "In our tests on 61 crystals, our DFT code and VASP agreed within 0.05 eV on a centre and 1 point on a share nine times in ten, but another choice of orbitals often changes a share by 10 to 60% of itself, and typically moves a centre by 0.1 eV, or by 0.3 for an early metal's d and 0.7 for a metal's p."}, "notes": ["Our DFT code projects the states on free atoms' orbitals, made orthogonal by Löwdin's method, and our own script averages over energy, so counts and shares are approximate.", "A shell's centre is the mean energy of the middle 80% of its filled states, over all its element's atoms, and its marks are the means around their 10% and 90% points. Its count includes its share of the bonds, so a formally empty shell has one too.", "Energies are from the valence-band top, and states are counted down to −12 eV. A shell may have gaps between its marks, so its centre is a mean and needn't be a level. Weight in a distant band can pull a mark far out, and the centre too.", "The shares of the highest filled and the lowest empty state are means over any states that are degenerate with them. Those within 0.3 eV can differ, since a flatter band nearby can outweigh that state.", "The rest of the states lies in shells that aren't named, such as most elements' outer s, or in no orbital, as between the atoms. Most metals' empty p shells aren't projected on, so their neighbours' counts and shares take in part of that weight.", "These states are calculated without spin–orbit coupling, which would split Au 5d."], "caution": "Some of these results are doubtful; see the notes after them.", "values": {"filled_shells": {"N 2p": {"electrons_per_atom": 3.0, "centre_eV": -6.39, "lower_mark_eV": -11.1, "upper_mark_eV": -2.2}, "H 1s": {"electrons_per_atom": 0.7, "centre_eV": -5.66, "lower_mark_eV": -9.8, "upper_mark_eV": -3.3}, "Au 5d": {"electrons_per_atom": 9.0, "centre_eV": -3.45, "lower_mark_eV": -5.2, "upper_mark_eV": -0.7}, "C 2p": {"electrons_per_atom": 2.8, "centre_eV": -4.93, "lower_mark_eV": -9.7, "upper_mark_eV": -1.4}, "Cl 3p": {"electrons_per_atom": 5.4, "centre_eV": -1.38, "lower_mark_eV": -4.2, "upper_mark_eV": -0.2}}, "shares_within_0.3_eV_of_the_valence_band_top_percent": {"Cl 3p": 84, "Au 5d": 11, "C 2p": 4, "the rest": 1}, "shares_within_0.3_eV_of_the_conduction_band_bottom_percent": {"Cl 3p": 61, "Au 5d": 33, "C 2p": 1, "the rest": 5}, "shares_of_the_highest_filled_state_percent": {"Cl 3p": 77, "Au 5d": 13, "C 2p": 10, "the rest": 1}, "shares_of_the_lowest_empty_state_percent": {"Cl 3p": 59, "Au 5d": 34, "C 2p": 1, "the rest": 6}}, "structure": {"cell": {"a": 15.705, "b": 17.128, "c": 7.366}, "sites": [["N", "8c", 0.0067, 0.0705, 0.004], ["H", "8c", 0.0203, 0.238, 0.2436], ["H", "8c", 0.0564, 0.5043, 0.7011], ["H", "8c", 0.1216, 0.5644, 0.4375], ["H", "8c", 0.1177, 0.6894, 0.2625], ["H", "8c", 0.1344, 0.0825, 0.0691], ["H", "8c", 0.1484, 0.2076, 0.8967], ["Au", "4b", 0.25, 0.1066, 0.474], ["Au", "4b", 0.25, 0.6315, 0.8707], ["C", "4a", 0, 0, 0.1158], ["C", "8c", 0.0163, 0.2074, 0.8166], ["C", "8c", 0.064, 0.5983, 0.4212], ["C", "8c", 0.0606, 0.6673, 0.3263], ["C", "8c", 0.0818, 0.1086, -0.0035], ["C", "8c", 0.0879, 0.1776, 0.9023], ["Cl", "4b", 0.25, 0.0244, 0.7209], ["Cl", "4b", 0.25, 0.1922, 0.2309], ["Cl", "4b", 0.25, 0.5309, 0.6606], ["Cl", "4b", 0.25, 0.7349, 0.0688], ["Cl", "8c", 0.1038, 0.6308, 0.8759], ["Cl", "8c", 0.1034, 0.1052, 0.4703]], "relaxed_in": "r²SCAN+rVV10", "starting_structure": "a measured one from the Crystallography Open Database"}, "ground_state": {"method": "r²SCAN+rVV10", "program": "our DFT code", "energy_above_hull_meV_per_atom": 187, "magnetic_order": "none"}, "notes_on_the_results": {"notes": ["What a shell has below the lowest energy that is counted, as in the 2s bands of N, O and F, is left out, so its count can be short. That limit may run through a band here, so the marks and centres of N 2p may depend on it.", "The remaining notes are on the crystal's structure and ground state.", "In our tests on crystals of molecules, so narrow a gap in r²SCAN+rVV10 was typically 25 to 40% narrower than HSE06's."]}, "run_times": {"this_property": ["Our DFT code, r²SCAN+rVV10 single point with density of states (70 atoms, 4×4×4 k-mesh, 9×9×9 k-mesh for the density of states): 21 min on 16 vCPUs (Intel Xeon)."]}}